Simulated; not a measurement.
{"formula": "AlNbO4", "space_group": "C2/m", "property": "vacancy", "of": {"defect": "Al vacancy", "charge": 0}, "method": {"name": "r²SCAN supercell, relaxed in a fixed cell", "program": "dft", "known_error": "In 25 pure metals the vacancy's energy was 0.3 eV from the measured one on average and up to 1.1 eV off, and five vacancies other than O's in compounds with a gap were 0.2 to 1.1 eV too low; no alloy or metallic compound was checked, and of magnetic compounds only two oxides, whose O vacancies were 0.3 and 0.9 eV too high."}, "notes": ["It is in a supercell of 96 atoms that repeats every 10.0 Å.", "In the compound the chemical potential of Al is at most its element's, and wherever it is lower, the vacancy costs less by as much.", "Only the neutral defect was calculated, though in a crystal with a gap a charged one may cost less.", "The remaining notes are on the crystal's structure and ground state.", "A crystal with this formula and space group has been made, but this one began from another, predicted structure, and needn't have the same arrangement of atoms.", "In a wide-gap oxide of Ti, V, Nb, Ta, Mo or W, the gap in r²SCAN is typically 0 to 15% below the measured edge of absorption, by our tests."], "caution": "Some of these results are doubtful; see the notes after them.", "structure": {"cell": {"a": 11.828, "b": 3.769, "c": 6.611, "beta": 105.91}, "sites": [["Al", "4i", 0.0994, 0, 0.1814], ["Nb", "4i", 0.1905, 0, 0.7521], ["O", "4i", 0.0624, 0, 0.8778], ["O", "4i", 0.1291, 0, 0.4748], ["O", "4i", 0.2659, 0, 0.1721], ["O", "4i", 0.3651, 0, 0.8056]], "relaxed_in": "r²SCAN", "starting_structure": "a calculated one from the Materials Project"}, "values": {"formation_energy_with_its_atom_put_in_its_element_eV": 12.48, "the_same_with_no_atom_moved_eV": 14.52, "element_as": "fcc Al (space group Fm-3m)", "change_of_net_moment_muB": 1.0}, "ground_state": {"method": "r²SCAN", "program": "dft", "energy_above_hull_meV_per_atom": 51, "magnetic_order": "none"}, "notes_on_the_results": {"notes": ["Relaxing moves the nearest atoms: 6 O by between 0.26 Å inwards and 0.24 Å outwards. That counts only the distance from the site, and the whole move is up to 1.01 Å. The distances that shorten by 0.4 Å or more, to under 3.6 Å, are 1 O–O from 2.66 to 1.30 Å, 1 Nb–O from 4.03 to 3.10 Å, 1 O–O from 4.03 to 3.18 Å and 1 O–O from 3.77 to 3.31 Å.", "The crystal's gap in r²SCAN is 3.55 eV, and the vacancy leaves 1.0 empty states in it, about 1.1 eV above the valence band, and 2.0 empty states in it, about 3.0 eV above the valence band. Its filled levels lie up to about 0.1 eV above the valence band.", "Many real oxides, nitrides and halides trap a hole on one or two anions beside a cation's vacancy, and a functional without exact exchange tends to spread it. So such a vacancy's empty levels may lie much deeper in the gap, and nothing here shows that it is a shallow acceptor.", "A learned potential (PET-OMat) gave DFT its first guess. It also pushed the atoms around this vacancy to look for other minima, and the lowest that it reached in that way led DFT to the form that counts. Such a search can miss a still lower one. Eight further starting structures for DFT had a new bond between two of the vacancy's anions, or one anion moved into the empty site. Those gave no clearly lower form. Also relaxed: the same site from its first guess, 0.56 eV higher (its largest move is O's 0.35 Å); the same site from a starting structure with bonded anions, 0.69 eV higher (its largest move is O's 1.13 Å and its shortest new contact is O–O at 1.47 Å); the same site from a starting structure with bonded anions, 1.38 eV higher (its largest move is O's 1.28 Å, its shortest new contact is O–O at 1.36 Å and its highest filled level lies about 0.7 eV above the valence band); the same site from a starting structure with bonded anions, 2.01 eV higher.", "The remaining notes are on the crystal's structure and ground state.", "The crystal lies 51 meV per atom above another structure of this formula, one from the Materials Project in space group C2/m too but with its atoms arranged differently."]}, "run_times": {"this_property": ["The learned potential PET-OMat, relaxations of a supercell with a vacancy (95 atoms, 1 defect position): 2.1 min on 16 vCPUs (AMD EPYC).", "r²SCAN relaxation in a fixed cell, 23 runs (9 k-points): from 41 s (96 atoms, 6 steps) to 4.0 min (95 atoms, spin-polarised, 15 steps) on 16 vCPUs, summing to 39 min.", "r²SCAN single point, 26 runs (95 atoms, spin-polarised): from 31 s (9 k-points) to 83 s (18 k-points) on 16 vCPUs, summing to 22 min.", "r²SCAN single point, 2 runs (12 atoms): 11 s (144 k-points) and 14 s (72 k-points) on 4 vCPUs (AMD EPYC).", "Together these used 17 vCPU-hours.", "Its runs, timed or not, include those on the perfect crystal, but not any shared ones behind its element's energy."]}}